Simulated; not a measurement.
{"formula": "Rb4TlNi3F12", "space_group": "Im-3m", "property": "relaxed structure and formation energy", "method": {"name": "r²SCAN+U (U = 2.4 eV on Ni)", "program": "dft", "known_error": "On oxides and halides with a U in our tests, it missed measured formation enthalpies by 0.03 eV per atom and volumes by 1% on average. Its competing phases and elements may have used any of our builds. Put on one zero, their energies agreed within 0.13 meV per atom in nine of ten, but about one magnetic run in fifty ended in another state."}, "notes": ["A learned potential took the relaxation's first steps, and DFT finished it. No distortion of lower symmetry was looked for, except any that an order of spins or orbitals brings, so the crystal may be unstable against one.", "The values with spin–orbit coupling rest on a further run, with no atom moved and the spins started along c. All the others leave it out.", "The hull is built from a list of measured and predicted phases of these elements, in the same method. Most of those were relaxed by a learned potential and then loosely by DFT, which in a few left the potential's cell as it was.", "The energies of the metals with a U, and of O₂, F₂ and Cl₂, each have a shift that is fitted to measured formation enthalpies.", "In our tests on fluorides of Cr and Co, the method favoured the metal's higher valence by about 0.2 eV per metal atom, which bears on the energy above the hull.", "A label such as F1 counts that element's sites, in the structure's order.", "The formation energy is relative to bcc Rb, hcp Tl, Ni's fitted energy and F₂'s fitted energy.", "Our list of phases has no other structure of this formula, so none was compared.", "In our tests on five chlorides and bromides, the gap in r²SCAN with a U was up to 1.5 eV too narrow. We have tested no fluoride, whose gap may be several eV too narrow.", "r²SCAN+U can choose the wrong magnetic order, or give one to a crystal that really has none."], "values": {"formation_energy_eV_per_atom": -2.54, "energy_above_hull_meV_per_atom": 58, "band_gap_eV": 0.63, "density_g_per_cm3": 5.22, "volume_Å3_per_atom": 15.12, "magnetic_order": "antiferromagnetic", "kind_of_order_is_decided_in_this_method": true, "net_moment_μB_per_formula_unit": 0.0, "formation_energy_with_spin_orbit_eV_per_atom": -2.532, "band_gap_with_spin_orbit_eV": 0.63, "dimensions_of_bonding": 3, "is_polar": false, "nearest_neighbours_Å": {"Ni–F": 1.92, "Tl–F": 2.31, "Rb–F": 2.99}, "neighbours": {"Rb": "12 F (6 at 2.99 and 6 at 3.00 Å) [RbF₁₂ cuboctahedron]", "Tl": "6 F at 2.31 Å [TlF₆ octahedron]", "Ni": "6 F (2 at 1.92 and 4 at 2.11 Å) [NiF₆ octahedron]", "F1": "2 Ni at 2.11 Å (180° apart) and 4 Rb at 2.99 Å", "F2": "1 Ni at 1.92 Å, 1 Tl at 2.31 Å (Ni–F–Tl 180°) and 4 Rb at 3.00 Å"}, "shortest_distances_of_other_pairs_Å": {"Rb–Tl": 3.66, "Rb–Ni": 3.66}, "lowest_mixture_of_other_formulas": [{"formula": "RbNiF3", "space_group": "Pm-3m", "share_of_atoms": 0.75, "formation_energy_eV_per_atom": -2.649, "structure_is_by_analogy": true}, {"formula": "Rb2TlF5", "space_group": "Pnma", "share_of_atoms": 0.2, "formation_energy_eV_per_atom": -2.585, "structure_is_from": "Alexandria"}, {"formula": "TlF", "space_group": "Pbcm", "share_of_atoms": 0.05, "formation_energy_eV_per_atom": -1.893, "structure_is_from": "the Materials Project"}], "energy_above_that_mixture_meV_per_atom": 58}, "structure": {"cell": {"a": 8.456}, "sites": [["Rb", "8c", 0.25, 0.25, 0.25], ["Tl", "2a", 0, 0, 0], ["Ni", "6b", 0, 0.5, 0.5], ["F", "12d", 0.25, 0, 0.5], ["F", "12e", 0.2727, 0, 0]], "relaxed_in": "r²SCAN+U (U = 2.4 eV on Ni)", "before_relaxation": {"source": "a calculated one from the Alexandria database", "space_group": "Im-3m", "cell": {"a": 8.573}, "sites": [["Rb", "8c", 0.25, 0.25, 0.25], ["Tl", "2a", 0, 0, 0], ["Ni", "6b", 0, 0.5, 0.5], ["F", "12d", 0.25, 0, 0.5], ["F", "12e", 0.2726, 0, 0]]}}, "notes_on_the_results": {"notes": ["Through its 6 F, Tl shares corners with 6 Ni. Through its 6 F, Ni shares corners with 2 Tl and 4 Ni (Ni–F–Ni 180°). That count leaves out Rb.", "The RbNiF₃ in the mixture lies 2 meV per atom below a measured form, which is in space group P6_3/mmc (COD 1526766).", "Occupations of the d shells' natural orbitals, out of 1 for each spin, with U = 2.4 eV on Ni: Ni, majority 1.00 × 4, 0.98 and minority 1.00 × 3, 0.13, 0.09.", "Whether the band gap is direct is left open, since the calculated cell, of 40 atoms, is nearly 8 copies of a smaller one, whose bands it folds together."]}, "run_times": {"relaxation_and_ground_state": ["The learned potential PET-OMat, first guess at the structure, which DFT may not use (20 atoms): 8 s on 4 vCPUs (Intel Xeon).", "r²SCAN+U single point, 6 runs (20 atoms): from 4 s (3×3×3 k-mesh, spin-polarised) to 13 s (4×4×4 k-mesh, spin-polarised, light settings) on 4 vCPUs (AMD EPYC), summing to 46 s.", "r²SCAN+U single point, 4 runs (spin-polarised): from 10 s (20 atoms, 6×6×6 k-mesh) to 31 s (40 atoms, 5×5×5 k-mesh) on 16 vCPUs (Intel Xeon), summing to 65 s.", "r²SCAN+U search for the lowest filling of the orbitals (20 atoms, 2×2×2 k-mesh, spin-polarised, light settings): 21 s on 4 vCPUs (AMD EPYC).", "r²SCAN+U relaxation (20 atoms, 4×4×4 k-mesh, spin-polarised, 5 steps): 14 s on 16 vCPUs (Intel Xeon).", "r²SCAN+U single point with band energies, 3 runs (40 atoms, spin-polarised): from 11 s (3×3×3 k-mesh, bands at 6 k-points) to 42 s (5×5×5 k-mesh, bands at 20 k-points) on 16 vCPUs (Intel Xeon), summing to 72 s.", "r²SCAN+U+SOC single point with band energies (40 atoms, 3×3×3 k-mesh, bands at 6 k-points): 55 s on 16 vCPUs (Intel Xeon).", "Together these used 60 vCPU-minutes."]}}